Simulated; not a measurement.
{"title": "Si₄H₁₀(g) → Si₂H₅* + Si₂H₅*, at the two atoms of one dimer (bare Ge and bare Ge) on otherwise H-covered Ge(001)-2×1", "sort": "dissociative adsorption", "process": "epitaxy on Ge from the vapour, or its doping, pretreatment or contamination", "equation": "Si₄H₁₀(g) → Si₂H₅* + Si₂H₅*", "surface": "H-covered Ge(001)-2×1: rows of dimers, eight to a cell. Each dangling bond bears H, except at the reacting site. The site is the two atoms of one dimer (Ge and Ge), which are bare. What it costs to uncover a site isn't counted. In the equation, * marks a group on the surface.", "molecules": ["n-tetrasilane"], "series": [{"series": "dissociative adsorption, as the reaction changes (crystal: Ge; face: (001)-2×1; cover of the other sites: H; at the two atoms of one dimer (bare Ge and bare Ge))", "what_changes": "the reaction", "here": "Si₄H₁₀(g) → Si₂H₅* + Si₂H₅*"}, {"series": "dissociative adsorption, as the crystal changes (reaction: Si₄H₁₀(g) → Si₂H₅* + Si₂H₅*; face: (001)-2×1; cover of the other sites: H; site: the two atoms of one dimer)", "what_changes": "the crystal", "here": "Ge, at the two atoms of one dimer (bare Ge and bare Ge)"}, {"series": "dissociative adsorption, as the face changes (reaction: Si₄H₁₀(g) → Si₂H₅* + Si₂H₅*; crystal: Ge; cover of the other sites: H)", "what_changes": "the face", "here": "(001)-2×1, at the two atoms of one dimer (bare Ge and bare Ge)"}], "method": {"slab": "The slab has 7 atomic layers, and was built at the bulk's r²SCAN+rVV10 lattice constants. Its lowest two layers are held, as is the underside's ending of H. The top's reconstruction and cover were chosen, and weren't tested against others. For this record DFT relaxed all but the 64 held atoms of the slab's 158 (Ge₁₁₂H₄₆), in a periodic cell of 16.00 by 16.00 Å at 90° (2.56 nm²) that is 27.5 Å high.", "dft": "Plane-wave PAW DFT in our DFT code, with a cutoff of 510 eV (around which the plane waves fade out), the single k-point (0.25, 0.25), Gaussian smearing of 0.02 eV and a dipole correction. Each gas is one molecule in a box, at the same cutoff. Structures were converged on r²SCAN+rVV10's own forces, to 0.03 eV/Å unless a doubt says otherwise, by our optimiser, in which a learned potential only chooses the next point. Each energy is then a single point with a search for lower electronic states, magnetic ones included. The values in HSE06-D3(BJ), rev-vdW-DF2 and RPBE are such single points on r²SCAN+rVV10's structures, and not those methods' own minima or saddles. RPBE has no dispersion term, so can put a state that dispersion binds, as it does a large adsorbed molecule, far too high.", "search": "Paths were searched with the potential PET-MAD (PET-MAD-S 1.6, learned from r²SCAN without spin), with D3(BJ) added. From 2 choices of reacting atoms it relaxed 173 poses with the bonds half made, tried to climb from 29 of them to saddles, and drove the bonds from 10 other starts, and found 13 paths, repeats included. 3 of the lowest paths were then tried in DFT. The record gives one that runs downhill from the gas if there is one, and otherwise the lowest, preferring those without side reactions. Each saddle has a negative curvature in DFT, and was followed down on both sides. A lower path, or another reaction altogether, may exist. Any barrier between the gas and the path's start wasn't searched for in DFT.", "clusters": "A value “on a cluster” is the slab's in HSE06-D3(BJ), plus the named method's less HSE06-D3(BJ)'s on H22Ge9Si4, which is cut from each structure around the reacting atoms, with H on its 12 cut bonds. A gas is its own cluster. Those runs are our DFT code's, all-electron and scalar-relativistic, with the functionals in x2c-TZVPPall with added diffuse functions, and with no counterpoise correction. Whatever the cluster leaves out, such as most of a molecule's binding by dispersion, stays the hybrid's. As a test of the cut, the change from r²SCAN+rVV10 to HSE06-D3(BJ) in the barrier differs by 0.07 eV between cluster and slab, or 19% of that value.", "zero_point_terms": "They are harmonic, from the vibrations of 20 atoms at and around the reacting bonds, with all the others held. Each is for r²SCAN+rVV10's own states, and needn't suit a method whose value is between others.", "warnings": "The optimiser's points go through the program's interface for dynamics, which can warn of a trajectory's energy whenever the search jumps to an unrelated structure. A real change of electronic state at a given structure shows against its single point, and is then listed as a doubt."}, "known_errors": ["This sort of step missed our check against measurements. Against 3 measured activation energies of hydrides' and HCl's sticking on Si(001) and Ge(001), with zero-point terms added and the lowest of our mechanisms for each, r²SCAN+rVV10 was off by 0.33 eV on average (98% of their mean size), and too low in each. On the same structures the error was 0.26 eV (77%) in HSE06-D3(BJ), 0.21 eV (62%) in rev-vdW-DF2, 0.19 eV (57%) in RPBE. An apparent activation energy of sticking is only a rough measure of the saddle's energy from the gas.", "In 94 random steps of this kind, a second search with two to four times the tries found a path more than 0.1 eV lower, or one with no barrier, in 6, where barriers averaged 1.0 eV. Six slower ones hadn't ended, and neither search can find a mechanism that wasn't among its routes.", "On our structures, mostly of non-metals, VASP's single points repeated 133 of r²SCAN+rVV10's barriers to 0.008 eV on average (1% of their mean size), and 159 reaction energies to 0.012 eV (1%). A finer k-mesh moved such values by under 0.01 eV on average (under 1%), and by 0.17 eV at most.", "Energies are electronic ones, extrapolated to no smearing, with no zero-point, thermal or entropy terms and no spin–orbit coupling. They hold for this slab and coverage, and the slab's size wasn't varied for this case."], "reacting_bonds": {"site_and_mechanism": "Si₂H₅ goes to a surface Ge atom and Si₂H₅ to the other", "bonds_to_form": ["Si159–Ge11", "Si160–Ge12"], "bonds_to_break": ["Si159–Si160"]}, "outcome": "One saddle was found on the path.", "values": [{"quantity": "barrier", "definition": "The energy of the saddle less that of the path's start.", "eV": {"r²SCAN+rVV10": 0.35, "HSE06-D3(BJ)": 0.25, "rev-vdW-DF2": 0.38, "RPBE": 0.77, "ωB97M-V on a cluster": 0.3}, "agreement": "The slab's 3 methods with dispersion span 0.13 eV, or 37% of r²SCAN+rVV10's value.", "zero_point_term_to_add_eV": {"r²SCAN+rVV10": 0.01}}, {"quantity": "saddle's energy from the gas", "definition": "The energy of the saddle less that of the reactants apart. It's negative where the saddle lies below the gas's level.", "eV": {"r²SCAN+rVV10": -0.31, "HSE06-D3(BJ)": -0.67, "rev-vdW-DF2": -0.23, "RPBE": 1.06, "ωB97M-V on a cluster": -0.53}, "agreement": "The slab's 3 methods with dispersion agree on the sign, and span 0.44 eV, or 142% of r²SCAN+rVV10's value. RPBE, without dispersion, has the opposite sign to r²SCAN+rVV10.", "zero_point_term_to_add_eV": {"r²SCAN+rVV10": 0.02}}, {"quantity": "reverse barrier", "definition": "The energy of the saddle less that of the path's end.", "eV": {"r²SCAN+rVV10": 2.03, "HSE06-D3(BJ)": 1.98, "rev-vdW-DF2": 1.73, "RPBE": 1.97, "ωB97M-V on a cluster": 2.08}, "agreement": "The slab's 3 methods with dispersion span 0.30 eV, or 15% of r²SCAN+rVV10's value.", "zero_point_term_to_add_eV": {"r²SCAN+rVV10": -0.02}}, {"quantity": "largest rise", "definition": "Each method's own largest rise from one state to a later one, between the reactants and the products, among the states that it calculated. In r²SCAN+rVV10 it's from the path's start to the saddle.", "eV": {"r²SCAN+rVV10": 0.35, "HSE06-D3(BJ)": 0.25, "rev-vdW-DF2": 0.38, "RPBE": 1.06, "ωB97M-V on a cluster": 0.3}, "agreement": "The slab's 3 methods with dispersion span 0.13 eV, or 37% of r²SCAN+rVV10's value.", "zero_point_term_to_add_eV": {"r²SCAN+rVV10": 0.01}}, {"quantity": "adsorption energy", "definition": "The energy of the path's start less that of the reactants apart. It's negative where the gas binds, before it reacts. Only places near the reacting sites were searched.", "eV": {"r²SCAN+rVV10": -0.66, "HSE06-D3(BJ)": -0.92, "rev-vdW-DF2": -0.61, "RPBE": 0.29, "ωB97M-V on a cluster": -0.84}, "agreement": "The slab's 3 methods with dispersion agree on the sign, and span 0.31 eV, or 47% of r²SCAN+rVV10's value. RPBE, without dispersion, has the opposite sign to r²SCAN+rVV10.", "zero_point_term_to_add_eV": {"r²SCAN+rVV10": 0.01}}, {"quantity": "reaction energy", "definition": "The energy of the path's end less that of the reactants apart. It's negative where the step releases energy. The product is the minimum in which this path ends, and may not be the lowest.", "eV": {"r²SCAN+rVV10": -2.34, "HSE06-D3(BJ)": -2.66, "rev-vdW-DF2": -1.96, "RPBE": -0.91, "ωB97M-V on a cluster": -2.61}, "agreement": "The slab's 3 methods with dispersion agree on the sign, and span 0.70 eV, or 30% of r²SCAN+rVV10's value. RPBE, without dispersion, has the same sign as r²SCAN+rVV10.", "zero_point_term_to_add_eV": {"r²SCAN+rVV10": 0.05}}], "rate_constants": {"about": "log₁₀ of rates in s⁻¹ over one saddle at one site, by harmonic transition-state theory. Each takes its method's energies, and r²SCAN+rVV10's quantum vibrations of the atoms that the zero-point terms cover, with those under 50 cm⁻¹ raised to that. The spread is that of the methods with dispersion. It isn't the whole error, since tunnelling, other paths, anharmonic motion and the other atoms' entropy are left out. None is given where a barrier is too low for the theory, or from a molecule that the method binds by under 3kT. They haven't been checked against measurements, and aren't rates of growth or etching.", "tables": [{"of": "From the gas over the saddle. It's for a free site and an ideal gas at 1 Torr, and holds while adsorbed molecules mostly desorb again. None is given where they would mostly fill the site.", "rates": [{"celsius": 300, "log10_per_second": {"r²SCAN+rVV10": 1.7, "HSE06-D3(BJ)": null, "rev-vdW-DF2": 1.0, "RPBE": -10.3, "ωB97M-V on a cluster": 3.7}}, {"celsius": 400, "log10_per_second": {"r²SCAN+rVV10": 1.4, "HSE06-D3(BJ)": 4.2, "rev-vdW-DF2": 0.8, "RPBE": -8.8, "ωB97M-V on a cluster": 3.1}, "spread_in_decades": 3.4}, {"celsius": 500, "log10_per_second": {"r²SCAN+rVV10": 1.3, "HSE06-D3(BJ)": 3.7, "rev-vdW-DF2": 0.7, "RPBE": -7.7, "ωB97M-V on a cluster": 2.7}, "spread_in_decades": 3.0}]}, {"of": "From the path's start over the saddle. The molecule can desorb instead, so this doesn't rank gases by how readily they react.", "rates": [{"celsius": 300, "log10_per_second": {"r²SCAN+rVV10": 8.8, "HSE06-D3(BJ)": 9.7, "rev-vdW-DF2": 8.5, "RPBE": null, "ωB97M-V on a cluster": 9.2}, "spread_in_decades": 1.2}, {"celsius": 400, "log10_per_second": {"r²SCAN+rVV10": 9.3, "HSE06-D3(BJ)": 10.0, "rev-vdW-DF2": 9.0, "RPBE": null, "ωB97M-V on a cluster": 9.6}, "spread_in_decades": 1.0}, {"celsius": 500, "log10_per_second": {"r²SCAN+rVV10": 9.7, "HSE06-D3(BJ)": 10.3, "rev-vdW-DF2": 9.4, "RPBE": null, "ωB97M-V on a cluster": 9.9}, "spread_in_decades": 0.9}]}, {"of": "Backwards from the path's end over the saddle.", "rates": [{"celsius": 300, "log10_per_second": {"r²SCAN+rVV10": -5.0, "HSE06-D3(BJ)": -4.5, "rev-vdW-DF2": -2.3, "RPBE": -4.4, "ωB97M-V on a cluster": -5.4}, "spread_in_decades": 3.1}, {"celsius": 400, "log10_per_second": {"r²SCAN+rVV10": -2.3, "HSE06-D3(BJ)": -1.9, "rev-vdW-DF2": -0.1, "RPBE": -1.9, "ωB97M-V on a cluster": -2.7}, "spread_in_decades": 2.6}, {"celsius": 500, "log10_per_second": {"r²SCAN+rVV10": -0.3, "HSE06-D3(BJ)": 0.0, "rev-vdW-DF2": 1.6, "RPBE": 0.1, "ωB97M-V on a cluster": -0.7}, "spread_in_decades": 2.3}]}]}, "states": {"about": "All of these are r²SCAN+rVV10's, unless a key names another method. An atom's number is its place in the cell, and a bonded neighbour is any atom within about 1.3 times the sum of the covalent radii, which at a saddle can be a mere contact. Energies count from the surface before the step, with any arriving gas far away. An imaginary wavenumber is from DFT's curvature along a direction that the optimiser's model gave, so its size is a lower limit. Bader's charges are left out where their basins were doubtful, and on a slab with covalent bonds between like atoms, where their signs can mislead. Löwdin's are on another scale, and are too positive by the electrons that their orbitals miss, as their mean shows. A slab's gap and edges are those of the whole thin slab at its k-points, surface states and underside included, so they aren't the material's own. Those points omit Γ, so they can overstate even the slab's gap, and serve only to compare states. Where a molecule has no bound empty level, its LUMO is a state of its box. The dipole is the whole cell's, and is positive where its positive end is on top.", "in_order": [{"state": "the surface before the step", "is": "a minimum", "bonded_neighbours_Å": {"Ge11": "Ge23 2.43, Ge27 2.44, Ge12 2.50", "Ge12": "Ge11 2.50, Ge28 2.52, Ge24 2.52"}, "loewdin_charges_e": {"Ge11": 0.21, "Ge12": -0.1, "mean of all atoms": 0.03}, "gap_eV": {"r²SCAN+rVV10": 1.12, "HSE06-D3(BJ)": 1.5}, "band_edges_from_the_vacuum_eV": {"r²SCAN+rVV10": {"highest_filled": -5.08, "lowest_empty": -3.97}, "HSE06-D3(BJ)": {"highest_filled": -5.24, "lowest_empty": -3.74}}, "dipole_e_Å": 0.15}, {"state": "the arriving gas", "is": "a molecule of Si₄H₁₀", "lengths_Å": {"Si159–Si160": 2.34}, "bonded_neighbours_Å": {"Si159": "H171 1.49, H172 1.49, Si167 2.34, Si160 2.34", "Si160": "H165 1.49, H166 1.49, Si161 2.34, Si159 2.34"}, "loewdin_charges_e": {"Si159": 0.24, "Si160": 0.24, "mean of all atoms": 0.05}, "homo_lumo_gap_eV": {"r²SCAN+rVV10": 5.79, "HSE06-D3(BJ)": 6.35}}, {"state": "the path's start", "is": "a minimum", "energy_eV": -0.66, "lengths_Å": {"Si159–Ge11": 3.93, "Si160–Ge12": 3.18, "Si159–Si160": 2.33}, "bonded_neighbours_Å": {"Ge11": "Ge27 2.52, Ge23 2.52, Ge12 2.55", "Ge12": "H165 1.87, Ge28 2.45, Ge24 2.45, Ge11 2.55", "Si159": "H172 1.49, H171 1.49, Si160 2.33, Si167 2.34", "Si160": "H166 1.49, H165 1.54, Si159 2.33, Si161 2.34"}, "loewdin_charges_e": {"Ge11": -0.14, "Ge12": 0.19, "Si159": 0.25, "Si160": 0.3, "mean of all atoms": 0.03}, "gap_eV": {"r²SCAN+rVV10": 1.52, "HSE06-D3(BJ)": 1.92}, "dipole_e_Å": 0.5, "other_bonds_since_the_reactants": "Ge12–H165 formed"}, {"state": "the saddle", "is": "a saddle", "energy_eV": -0.31, "lengths_Å": {"Si159–Ge11": 3.35, "Si160–Ge12": 2.8, "Si159–Si160": 2.52}, "angles_deg": {"Si160–Si159–Ge11": 114, "Si159–Si160–Ge12": 61}, "imaginary_wavenumber_per_cm": 92, "bonded_neighbours_Å": {"Ge11": "Ge27 2.52, Ge23 2.52, Ge12 2.62", "Ge12": "Ge28 2.47, Ge24 2.47, Ge11 2.62, Si159 2.70, Si160 2.80", "Si159": "H172 1.48, H171 1.51, Si167 2.34, Si160 2.52, Ge12 2.70", "Si160": "H165 1.48, H166 1.49, Si161 2.35, Si159 2.52, Ge12 2.80"}, "loewdin_charges_e": {"Ge11": -0.12, "Ge12": 0.09, "Si159": 0.29, "Si160": 0.31, "mean of all atoms": 0.03}, "gap_eV": {"r²SCAN+rVV10": 1.43, "HSE06-D3(BJ)": 1.83}, "dipole_e_Å": 0.42}, {"state": "the path's end", "is": "a minimum", "energy_eV": -2.34, "lengths_Å": {"Si159–Ge11": 2.38, "Si160–Ge12": 2.39, "Si159–Si160": 4.29}, "bonded_neighbours_Å": {"Ge11": "Si159 2.38, Ge23 2.46, Ge27 2.46, Ge12 2.51", "Ge12": "Si160 2.39, Ge28 2.45, Ge24 2.46, Ge11 2.51", "Si159": "H171 1.49, H172 1.49, Si167 2.35, Ge11 2.38", "Si160": "H166 1.49, H165 1.49, Si161 2.34, Ge12 2.39"}, "loewdin_charges_e": {"Ge11": -0.01, "Ge12": -0.03, "Si159": 0.27, "Si160": 0.27, "mean of all atoms": 0.03}, "gap_eV": {"r²SCAN+rVV10": 1.77, "HSE06-D3(BJ)": 2.16}, "dipole_e_Å": 0.23}]}, "structures": {"about": "Positions in Å of the reacting groups and the atoms that hold them, with the vacuum along +z. The slab is periodic in its plane, so two bonded atoms may be printed a cell apart. The minima and saddles are r²SCAN+rVV10's.", "the path's start": "Ge11 8.53 8.00 15.75; Ge12 10.98 7.99 15.03; Ge23 8.12 6.11 14.13; Ge24 11.88 5.95 14.01; Ge27 8.13 9.89 14.13; Ge28 11.89 10.04 14.04; Si159 10.64 9.11 18.88; Si160 12.57 8.43 17.75; Si161 13.77 6.68 18.74; H162 14.51 5.95 17.69; H163 14.71 7.21 19.75; H164 12.80 5.76 19.39; H165 12.05 7.65 16.53; H166 13.44 9.49 17.18; Si167 9.46 7.13 19.28; H168 8.00 7.35 19.38; H169 9.77 6.13 18.23; H170 9.96 6.59 20.58; H171 11.06 9.74 20.16; H172 9.90 10.12 18.07", "the saddle": "Ge11 8.49 8.00 15.74; Ge12 11.05 8.02 15.17; Ge23 8.12 6.10 14.13; Ge24 11.86 5.96 14.08; Ge27 8.13 9.90 14.13; Ge28 11.88 10.04 14.02; Si159 11.07 8.55 17.82; Si160 13.33 8.18 16.79; Si161 13.97 6.59 18.40; H162 15.23 5.93 18.00; H163 14.14 7.26 19.72; H164 12.90 5.56 18.52; H165 13.86 7.75 15.47; H166 13.82 9.56 17.03; Si167 9.87 6.76 18.73; H168 8.55 7.23 19.22; H169 9.72 5.67 17.75; H170 10.65 6.25 19.89; H171 12.05 8.99 18.87; H172 10.32 9.80 17.50", "the path's end": "Ge11 8.75 8.01 15.36; Ge12 11.26 8.01 15.36; Ge23 8.12 6.01 14.08; Ge24 11.88 6.01 14.08; Ge27 8.12 10.00 14.06; Ge28 11.87 9.99 14.05; Si159 8.01 8.10 17.62; Si160 12.30 8.19 17.50; Si161 13.64 6.33 17.99; H162 14.17 5.76 16.72; H163 14.80 6.72 18.84; H164 12.86 5.28 18.69; H165 13.17 9.40 17.46; H166 11.29 8.41 18.58; Si167 8.94 6.34 18.87; H168 7.94 5.25 19.05; H169 10.12 5.78 18.16; H170 9.38 6.81 20.21; H171 8.46 9.40 18.18; H172 6.53 8.06 17.67"}, "run_times": ["relaxations with the learned potential PET-MAD and D3(BJ) (158 atoms): 27 s on 8 vCPUs (Intel Xeon).", "search for the step's paths with the learned potential PET-MAD and D3(BJ) (172 atoms): 7,527 s on 16 vCPUs (AMD EPYC).", "r²SCAN+rVV10 relaxation in our DFT code, with the learned potential PET-MAD choosing the steps, 4 runs (158 to 172 atoms): 108 to 504 s each on 16 vCPUs (AMD EPYC, AMD EPYC 9755, Intel Xeon 6975P-C).", "r²SCAN+rVV10 single point in our DFT code, with a search for lower electronic states, 7 runs (158 to 172 atoms): 280 to 385 s each on 16 vCPUs (AMD EPYC, Intel Xeon).", "r²SCAN+rVV10 relaxation of a molecule in our DFT code, with the learned potential PET-MAD choosing the steps (14 atoms): 49 s on 8 vCPUs (AMD EPYC).", "r²SCAN+rVV10 single point of a molecule in our DFT code, with a search for lower electronic states (14 atoms): 30 s on 8 vCPUs (AMD EPYC).", "r²SCAN+rVV10 search for saddles and their ends in our DFT code, with the learned potential PET-MAD choosing the steps (172 atoms): 4,712 s on 16 vCPUs (Intel Xeon 6975P-C).", "rev-vdW-DF2 single point of a molecule in our DFT code, with a search for lower electronic states (14 atoms): 22 s on 8 vCPUs (AMD EPYC).", "RPBE single point of a molecule in our DFT code, with a search for lower electronic states (14 atoms): 12 s on 8 vCPUs (AMD EPYC).", "HSE06-D3(BJ) single point of a molecule in our DFT code, with a search for lower electronic states (14 atoms): 49 s on 8 vCPUs (Intel Xeon).", "rev-vdW-DF2 single point in our DFT code, with a search for lower electronic states (158 atoms): 143 s on 16 vCPUs (AMD EPYC).", "RPBE single point in our DFT code, with a search for lower electronic states (158 atoms): 138 s on 16 vCPUs (AMD EPYC).", "HSE06-D3(BJ) single point in our DFT code, with a search for lower electronic states (158 atoms): 40 s on one H200.", "rev-vdW-DF2 single points on 3 structures in our DFT code, with a search for lower electronic states (172 atoms): 864 s on 16 vCPUs (Intel Xeon).", "RPBE single points on 3 structures in our DFT code, with a search for lower electronic states (172 atoms): 553 s on 16 vCPUs (AMD EPYC).", "a run of our DFT code that needed more memory (172 atoms): 918 s on 16 vCPUs (Intel Xeon 6975P-C).", "HSE06-D3(BJ) single points on 3 structures in our DFT code, with a search for lower electronic states (172 atoms): 5,686 s on 32 vCPUs (Intel Xeon).", "r²SCAN+rVV10 force constants by finite differences in our DFT code, 4 runs (158 to 172 atoms): 803 to 6,569 s each on 16 vCPUs (AMD EPYC, Intel Xeon 6975P-C).", "r²SCAN+rVV10 force constants by finite differences in our DFT code (14 atoms): 451 s on 8 vCPUs (AMD EPYC).", "single points of a molecule or a capped cluster in HSE06-D3(BJ), ωB97M-V, r²SCAN+rVV10, in a triple-zeta basis, in our DFT code, 2 runs (14 to 21 atoms): 12 to 26 s each on 8 vCPUs (AMD EPYC, Intel Xeon).", "single points of a molecule or a capped cluster in HSE06-D3(BJ), ωB97M-V, r²SCAN+rVV10, in a triple-zeta basis, in our DFT code, 3 runs (35 atoms): 43 to 82 s each on 16 vCPUs (AMD EPYC, Intel Xeon)."]}